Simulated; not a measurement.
{"film": "Mo", "face": "Mo(110)", "precursor": "MoOF4", "co_reactants": ["CO"], "about": "A calculated cycle of thermal atomic layer deposition (ALD), in growth on one face of the film itself, so it says nothing of nucleation on another material. Its values are calculated, and use a measurement only where they say so. The precursor and the process may never have been tried, and volatility wasn't calculated. * marks an adsorbed species, (g) a gas and (s) a solid. Formulas show which atoms are joined, and no multiple bonds.", "caveat": "In rev-vdW-DF2's tests of this slab with Cl, CO and an adatom, a finer k-mesh than the energies' moved an energy of adsorption by up to 0.03 eV (1.5%), a wider cell (where the site was the same) by 0.02 eV (0.8%), and more held layers by 0.02 eV (0.9%), where the percentages are of those energies' mean size.", "series": ["Thermal ALD on Mo(110) with CO, in which the metal's precursor changes", "Thermal ALD on Mo(110) from MoOF4, in which the co-reactant changes", "Thermal ALD from MoOF4 and CO, in which the film or its face changes"], "conditions": "MoOF4 at 10 Pa for 2 s, then CO at 100 Pa for 10 s, each followed by 5 s in vacuum.", "method": {"slab": "The slab was cut from the crystal at rev-vdW-DF2's lattice (a = 3.149 Å), and is 6.7 Å thick, with its lowest 50% of atoms held.", "dft": "Plane-wave PAW DFT in our DFT code. Each adsorbed fragment and each step was calculated alone on a slab about 11 to 14 Å wide. Learned potentials proposed poses and paths, and rev-vdW-DF2 gave the structures and the adsorbates' harmonic vibrations. r²SCAN+rVV10, optB88-vdW and RPBE are single points on those. optB88-vdW is close kin to rev-vdW-DF2, so their agreement shows little. RPBE has no dispersion, and can leave a molecule unbound on those structures, which acts as a false barrier to its landing, so its kinetics means little for bulky precursors.", "network": "The steps were listed by rule: the loss of each ligand, the scissions of small fragments, chosen transfers of H and of ligands, and the ways to volatile products. A step outside that list may be faster. A metal complex or silane that any of our cycles doses is taken only in the pose in which it lands, even where a step makes it on the face. Some have a form that is lower by 0.2 to about 2 eV, so such a step can be far too slow. No step here joins C* to C2*, which can matter. ", "rates": "Harmonic transition-state theory, on the adsorbates' own modes less a saddle's lowest, with those under 50 cm⁻¹ raised to that, and ideal gases with their full entropy. There's no tunnelling, and equivalent paths count once. Diffusion and a molecule's landing in its adsorbed state are assumed to have no barrier. An atom joins or leaves a solid, with no barrier, as a bare adatom. On a flat face a lone one usually lies well above the solid, so the last ligand may leave more easily at a real step or island. A metal atom can also do so with one of the face's O, as at a kink, and in a further run with one halogen. Either can give etching, which may or may not be real. Where DFT's layers of a compound film's own elements, or of Al or Zn, gather into islands, atoms also pass straight between those and the solids, which can speed etching as well as growth, though a step's values are a lone adatom's. Other atoms first have to leave theirs.", "simulation": "Our own mean-field rate equations, with 15 sites a nm² and nothing fitted to measurements, ran from the clean face for up to 100 cycles. Residues can go on building up for thousands, so even a growth that isn't marked as still changing may later fall, or stop. By-products never return, one with a metal, Si or B but no C or H leaves no faster than its vapour pressure in that functional allows (where it isn't also a reactant, and the calculated solids and 100 Pa of O2 can make it up; RPBE's is often many powers of ten above the others', and can give false etching), and the face keeps its structure. In a cycle, residues stay on top and block the face, and a solid that their chemical potentials favour is only noted. The precursor was also run by itself, on the steps that all its cycles on this face share, and once more with its metal's carbides, nitrides, oxides and phosphides free to grow and one atomic layer of the film within reach. Any carbon of its own can also become graphite, with no barrier, in a third such run, and in no other. In those three its own O, and its N except on a nitride, are crowded as its other fragments are. No other solid has a surface of its own, so the model can miss the growth of an oxide that ends a real window. The cycles ended sooner only where they repeated exactly, or were very slow to integrate. Any others are marked as still changing if their deposit varied by over 5% plus 0.005 atoms a nm² in the last 30, unless they swing. A swing's mean can depend on the time steps. Bare foreign adatoms that are under 1e-20 a site name no solid, unless the face also holds islands of them, or bare carbon chains.", "crowding": "A fragment's binding weakens as in DFT's layers of it, or of one with the same two or more atoms other than H, and steeply beyond the densest, which a small cell can make too sharp for a large ligand. Any other, and NH3, is raised by the layer's spreading pressure times its van der Waals footprint, and if it's volatile by at most its binding. Any attraction in DFT's layers is left out, unless single atoms gather into islands. A gas with a calculated vapour pressure counts as volatile above 1e-4 Pa, a sharp switch that can itself start or stop the growth. Only this cycle's own layers lend their curves, so another cycle on this face may crowd the same fragment differently. A molecule that may lie on top of the layer takes almost no room, so one that evaporates slowly can pile up past a layer. A metal complex's saddle is raised as its reactants are, and any other by the mean of its two sides. There are no hydrogen bonds between unlike species, so NH3 and H2O are hindered too much. In 5678 of our rev-vdW-DF2 calculations of a fragment or a saddle in a layer of another, made after this rule was chosen, the mean rise was 0.52 eV, and 0.80 eV by this rule, whose mean error was 0.50 eV (77% of the rises' mean size). 40% of those layers were of O, CO, Cl or F, and 75% on pure metals. A full layer can jam, since a step's products need their whole size in it, which can give a false lack of growth. Growth can be very sensitive to those sizes: making one residue 7% smaller cut one cycle's a hundredfold, and giving fragments that differ only in H their own sizes, in place of one, moved some onsets by over 200 K, in several functionals alike. The model also assumes that H crowds only H, that bare metal atoms crowd only each other, that a co-reactant's own O, N, halogen, Si, B, Al or Zn species crowd only each other (but for O beside a halide or oxide precursor), and that all the rest crowd each other. In DFT's layers those groups do crowd each other. The assumption stands in for a real layer's defects and for reactions on top of it, so the groups' amounts can add up to more than a real face holds. One further run has a single group."}, "checks_against_measurements": ["This model missed our pass mark against published processes (70% of each outcome right, and temperatures within 50 K, better than guessing their median and 75% in order). So did an earlier version, whose cases guided its changes. It ran at its own doses, on flat faces, and is fitted to no case, but wasn't built blind to any. Growth counted, self-limited or not, at any temperature that the paper tried, unless one foreign solid stayed favoured. The figures are rev-vdW-DF2's. Its new cases are too few for a pass. Of 6 processes that grew the metal, it grew it in 3, but all of those are just old cases with one more dose. In 6 that grew an oxide or a nitride, it grew no metal, but nothing else either. For 7 precursors, its temperatures of decomposition were a mean 219 K from the published ones (42% of the absolute temperature; +162 K with its sign), or 120 K (23%; +40 K) if their carbon can become graphite, against 85 K for guessing their median. Many of the published ones are only upper bounds, and one is disputed. On the old cases, which are no test of the changes, it grew the metal in 19 of the 24 that did (RPBE in 4, and rev-vdW-DF2 in 2 if every adsorbate crowds every other), and wrongly in 3 of the 11 that didn't. It was off by 78 K (16%; +58 K) in 18 lowest reported temperatures of growth, against 47 K for guessing, and by 267 K (50%; +255 K) in 8 of decomposition, or 126 K (24%; +37 K) with graphite, against 86 K. Temperatures outside 50 to 650 °C count as those ends, and without graphite 9 of the 15 precursors didn't decompose below 650 °C. Most of the processes that grew the metal burn the ligands of Ru, Rh or Ir, and none confirms the model's growth from a chloride, or of a silicide or an aluminide.", "Against the tabulated enthalpies of 26 whole reactions of 12 precursors (halides, carbonyls and RuO₄), for each molecule of precursor, the mean absolute error was 1.57 eV (47% of the mean size) in rev-vdW-DF2, 1.59 (47%) in r²SCAN+rVV10, 1.94 (57%) in optB88-vdW and 1.76 (52%) in RPBE. Every one was too far uphill in every method, so the methods' spread doesn't show this error. VASP repeated three of them in all but RPBE, and was a further 0.05 to 0.36 eV uphill (2% to 13% of the error). In rev-vdW-DF2, 93 differences between them of over 0.3 eV (5.1 on average) were 15% off, and 95% had the right sign. So rev-vdW-DF2 missed our pass mark (0.5 eV and 15%). For 3 that burn two precursors' ligands, the mean absolute error was 5.53 eV (8.9% of the mean size) in rev-vdW-DF2, 4.46 (7.1%) in r²SCAN+rVV10, 5.67 (9.1%) in optB88-vdW and 4.88 (7.8%) in RPBE. So rev-vdW-DF2 missed our pass mark (the same).", "Against 15 barriers of small molecules on Ru, Rh, Ir and NiAl, derived from measurements (three are those of functionals that match molecular beams, one of them RPBE), the mean absolute error was 0.41 eV (46% of the mean size) in rev-vdW-DF2, 0.50 (55%) in r²SCAN+rVV10, 0.35 (39%) in optB88-vdW and 0.16 (18%) in RPBE. On average rev-vdW-DF2 put the 7 from the gas 0.56 eV (77%) too low, the 5 splittings on the surface 0.29 eV (31%) too low and the 3 recombinations 0.28 eV (22%) too high. In rev-vdW-DF2, 29 differences between them of over 0.2 eV (0.87 on average) were 58% off, and 86% had the right sign. So rev-vdW-DF2 missed our pass mark (0.2 eV and 25%, with differences under 50% off and 85% right in sign). RPBE met it. Trends between faces are barely tested. No measured case had a halogen, a precursor or a large ligand, or was on Mo or a silicide.", "Against 9 binding energies of H, O and small molecules on Ru, Rh and Ir, derived from measurements, the mean absolute error was 0.33 eV (29% of the mean size) in rev-vdW-DF2, 0.49 (43%) in r²SCAN+rVV10, 0.33 (29%) in optB88-vdW and 0.29 (25%) in RPBE. In rev-vdW-DF2, all of them were too strong. RPBE's error is mostly that of NH₃ and two alkanes, which it binds too weakly or not at all. In rev-vdW-DF2, 7 differences between them of over 0.2 eV (0.61 on average) were 25% off, and 100% had the right sign. So rev-vdW-DF2 missed our pass mark (0.2 eV and 25%, with differences under 50% off and 85% right in sign). Trends between faces are barely tested. No measured case had a halogen, a precursor or a large ligand, or was on Mo or a compound."], "this_network": {"fragments": 37, "steps": {"with a saddle": 39, "with no saddle on their lowest proposed path": 2, "dropped, since a fragment of theirs falls apart by itself": 1}, "layers": 5}, "how_steps_are_given": "Each functional's list is the reaction energy and the barrier (electronic, in eV), and log10 of the rate constant per second at 200, 300 and 400 °C. All are for the bare face, and count from reactants that lie apart, so crowding changes them. A rate is the constant times each reactant's coverage, and a landing's is for one site at its dose's pressure. The bonds and the prefactor are rev-vdW-DF2's, and the prefactor goes with the electronic barrier at 300 °C. The lists of fastest steps rank only scissions, chosen transfers and desorption, and not additions or most other reverse steps, which may be faster.", "cycle": {"simulation": "rev-vdW-DF2's at 400 °C", "outcome": "no growth of Mo, with solid C favoured", "route": "A closed route for one unit of film, which doesn't run at any useful rate. It's pieced together from the commonest steps in any of that simulation's cycles, with a preference for taking up a co-reactant and for ordinary by-products.", "net": {"reaction": "MoOF4(g) + 3 CO(g) → Mo(s) + 2 CF2O(g) + CO2(g)", "electronic energy, and free energy at 200, 300 and 400 °C with each gas at 1 bar, in eV": {"rev-vdW-DF2": [0.5, 1.58, 1.77, 1.96], "r²SCAN+rVV10": [0.36, 1.44, 1.63, 1.82], "optB88-vdW": [0.99, 2.07, 2.26, 2.45], "RPBE": [1.11, 2.19, 2.38, 2.57]}, "agreement": "The functionals agree on the sign at 300 °C, where they differ by up to 0.75 eV, or 37% of its mean size.", "by_other_methods": {"about": "Enthalpy at 298 K, partly from measurement. The gases and the solid's free atoms are in each method, in Gaussians, with rev-vdW-DF2's vibrations. The atoms condense by their elements' measured enthalpies of sublimation (CRC Handbook, 2000), and a compound forms from its elements in rev-vdW-DF2. It has no spin–orbit coupling, whose lowering of a heavy atom would put deposition further downhill. No rate or simulation uses it. Against the tabulated enthalpies of 12 reductions of gaseous halides and oxides by H₂, the mean absolute error was 0.46 eV (20% of the mean size) in ωB97M-V, 0.55 (23%) in ωB97M(2) and 0.35 (15%) in CCSD(T). So ωB97M-V missed our pass mark (0.5 eV and 15%). On the 26 reactions by which the slabs' methods were checked, the mean absolute error was 0.72 eV (21% of the mean size) in ωB97M-V, 0.85 (25%) in ωB97M(2) and 0.32 (9.4%) in CCSD(T). On the 3 that burn ligands, the mean absolute error was 1.68 eV (2.7% of the mean size) in ωB97M-V, 1.68 (2.7%) in ωB97M(2) and 0.32 (2.1%) in CCSD(T) (on the 1 that gave a value). No scored case had Rh or Ir.", "enthalpy_at_25_°C_eV": {"CCSD(T)": 0.29, "ωB97M-V": -0.12, "ωB97M(2)": 0.65}}}, "doses": [{"dose": "MoOF4", "sum": "MoOF4(g) → Mo(s) + 4 F* + O*", "steps": [{"step": "MoOF4(g) → MoOF4*", "rev-vdW-DF2": [-3.61, 0.0, 3.8, 3.7, 3.7], "r²SCAN+rVV10": [-4.19, 0.0, 3.8, 3.7, 3.7], "optB88-vdW": [-3.7, 0.0, 3.8, 3.7, 3.7], "RPBE": [-2.01, 0.0, 3.8, 3.7, 3.7]}, {"step": "MoOF4* → MoOF3* + F*, with no saddle by assumption", "note": "Many starts of MoOF4* fell apart as they relaxed on the learned potential PET-MAD, so the simulation lets it split and rejoin with no saddle, beside any path that has one. DFT didn't test that.", "reaction_energy_eV": {"rev-vdW-DF2": -0.59, "r²SCAN+rVV10": -0.57, "optB88-vdW": -0.61, "RPBE": -0.79}}, {"step": "MoOF3* → MoOF2* + F*", "rev-vdW-DF2": [-0.16, 0.44, 8.0, 8.8, 9.4], "r²SCAN+rVV10": [-0.23, 0.38, 8.7, 9.4, 9.9], "optB88-vdW": [-0.16, 0.41, 8.3, 9.1, 9.6], "RPBE": [0.0, 0.64, 5.9, 7.0, 7.9], "bonds_at_the_saddle": "Mo–F 2.38 Å", "log10_prefactor": 12.7}, {"step": "MoOF2* → MoOF* + F*", "rev-vdW-DF2": [-0.32, 0.49, 7.6, 8.5, 9.1], "r²SCAN+rVV10": [-0.36, 0.48, 7.7, 8.6, 9.2], "optB88-vdW": [-0.32, 0.47, 7.8, 8.6, 9.2], "RPBE": [-0.27, 0.53, 7.1, 8.1, 8.8], "bonds_at_the_saddle": "Mo–F 2.51 Å", "log10_prefactor": 12.8}, {"step": "MoOF* → MoF* + O*", "rev-vdW-DF2": [-0.1, 0.67, 5.5, 6.8, 7.6], "r²SCAN+rVV10": [-0.15, 0.67, 5.6, 6.8, 7.7], "optB88-vdW": [-0.11, 0.65, 5.8, 7.0, 7.9], "RPBE": [-0.21, 0.56, 6.7, 7.7, 8.5], "bonds_at_the_saddle": "Mo–O 3.62 Å", "log10_prefactor": 12.7}, {"step": "MoF* → Mo* + F*", "rev-vdW-DF2": [0.16, 0.58, 6.5, 7.6, 8.3], "r²SCAN+rVV10": [0.12, 0.62, 6.1, 7.2, 8.0], "optB88-vdW": [0.13, 0.55, 6.8, 7.8, 8.5], "RPBE": [0.41, 0.72, 5.0, 6.3, 7.3], "bonds_at_the_saddle": "Mo–F 2.80 Å", "log10_prefactor": 12.7}, {"step": "Mo* → Mo(s)", "reaction_energy_eV": {"rev-vdW-DF2": -1.12, "r²SCAN+rVV10": -1.18, "optB88-vdW": -1.03, "RPBE": -0.99}}]}, {"dose": "CO", "sum": "3 CO(g) + 4 F* + O* → 2 CF2O(g) + CO2(g)", "steps": [{"step": "CO(g) → CO*", "times": "3", "rev-vdW-DF2": [-1.97, 0.0, 5.2, 5.1, 5.1], "r²SCAN+rVV10": [-2.17, 0.0, 5.2, 5.1, 5.1], "optB88-vdW": [-1.91, 0.0, 5.2, 5.1, 5.1], "RPBE": [-1.45, 0.0, 5.2, 5.1, 5.1]}, {"step": "CO* + F* → CFO*", "times": "2", "rev-vdW-DF2": [1.31, 1.49, -3.8, -1.1, 0.9], "r²SCAN+rVV10": [1.4, 1.63, -5.3, -2.3, -0.2], "optB88-vdW": [1.39, 1.53, -4.3, -1.5, 0.5], "RPBE": [1.35, 1.54, -4.3, -1.5, 0.5], "bonds_at_the_saddle": "C–F 1.61 Å", "log10_prefactor": 12.0}, {"step": "CFO* + F* → CF2O*", "times": "2", "note": "Its lowest proposed path had no saddle. Any further barrier is the height of a pose on that path over the lowest one.", "rev-vdW-DF2": [1.84, 1.84, -6.9, -3.4, -0.9], "r²SCAN+rVV10": [1.97, 1.97, -8.3, -4.5, -1.9], "optB88-vdW": [1.85, 1.85, -7.1, -3.5, -1.0], "RPBE": [1.74, 1.74, -5.9, -2.5, -0.2], "log10_prefactor": 12.8}, {"step": "CF2O* → CF2O(g)", "times": "2", "rev-vdW-DF2": [1.42, 1.42, 1.8, 4.4, 6.1], "r²SCAN+rVV10": [1.67, 1.67, -0.9, 2.2, 4.3], "optB88-vdW": [1.48, 1.48, 1.2, 3.8, 5.7], "RPBE": [0.5, 0.5, 11.6, 12.4, 13.0], "log10_prefactor": 16.8}, {"step": "CO* + O* → CO2*", "rev-vdW-DF2": [1.47, 1.74, -5.9, -2.7, -0.4], "r²SCAN+rVV10": [1.56, 1.86, -7.2, -3.8, -1.3], "optB88-vdW": [1.51, 1.76, -6.1, -2.8, -0.5], "RPBE": [1.58, 1.77, -6.2, -2.9, -0.6], "bonds_at_the_saddle": "C–O 1.66 Å", "log10_prefactor": 12.6}, {"step": "CO2* → CO2(g)", "rev-vdW-DF2": [1.55, 1.55, 0.1, 3.0, 5.0], "r²SCAN+rVV10": [1.77, 1.77, -2.2, 1.0, 3.3], "optB88-vdW": [1.54, 1.54, 0.2, 3.1, 5.1], "RPBE": [0.58, 0.58, 10.5, 11.6, 12.3], "log10_prefactor": 16.7}]}]}, "competing_reactions": {"fastest_steps_of_each_reactant_and_ligand": {"MoOF4*": [{"step": "MoOF4* → MoOF3* + F*, with no saddle by assumption", "values": "as above"}, {"step": "MoOF4* → MoF4* + O*", "rev-vdW-DF2": [-0.93, 0.13, 11.3, 11.6, 11.8], "r²SCAN+rVV10": [-0.98, 0.12, 11.4, 11.6, 11.8], "optB88-vdW": [-0.93, 0.12, 11.5, 11.7, 11.8], "RPBE": [-0.93, 0.1, 11.7, 11.9, 12.0], "bonds_at_the_saddle": "Mo–O 2.60 Å", "log10_prefactor": 12.7}, {"step": "MoOF4* → MoOF3* + F*", "rev-vdW-DF2": [-0.59, 0.18, 10.6, 10.9, 11.2], "r²SCAN+rVV10": [-0.57, 0.09, 11.5, 11.7, 11.8], "optB88-vdW": [-0.61, 0.17, 10.7, 11.0, 11.2], "RPBE": [-0.79, 0.37, 8.5, 9.2, 9.7], "bonds_at_the_saddle": "Mo–F 2.42 Å", "log10_prefactor": 12.5}, {"step": "MoOF4* → MoOF4(g)", "rev-vdW-DF2": [3.61, 3.61, -20.1, -13.5, -8.9], "r²SCAN+rVV10": [4.19, 4.19, -26.3, -18.6, -13.3], "optB88-vdW": [3.7, 3.7, -21.1, -14.4, -9.7], "RPBE": [2.01, 2.01, -3.1, 0.5, 3.0], "log10_prefactor": 18.2}], "CO*": [{"step": "CO* → C* + O*", "rev-vdW-DF2": [-1.73, 0.83, 3.9, 5.4, 6.4], "r²SCAN+rVV10": [-1.88, 0.9, 3.1, 4.7, 5.8], "optB88-vdW": [-1.71, 0.82, 4.0, 5.4, 6.4], "RPBE": [-1.4, 1.03, 1.8, 3.6, 4.9], "bonds_at_the_saddle": "C–O 1.88 Å", "log10_prefactor": 12.7}, {"step": "CO* → CO(g)", "rev-vdW-DF2": [1.97, 1.97, -4.7, -1.1, 1.4], "r²SCAN+rVV10": [2.17, 2.17, -6.7, -2.8, -0.1], "optB88-vdW": [1.91, 1.91, -4.0, -0.5, 1.8], "RPBE": [1.45, 1.45, 0.9, 3.5, 5.3], "log10_prefactor": 16.2}]}, "the_precursor_alone": {"about": "One dose and purge of the precursor on the clean face at 400 °C, in rev-vdW-DF2's simulation.", "gases_given_off_less_taken_up_per_nm2": {"MoOF4(g)": -6.8, "MoF5(g)": 2.8, "MoO2F2(g)": 0.8, "MoOF3(g)": 0.39, "MoF4(g)": 0.15}, "left_on_each_nm2": {"F*": 9.5, "O*": 4.8}, "doubt": "For its gases to leave at 400 °C, the model's crowding has to weaken their binding: MoF5's by at least 1.3 eV, MoO2F2's by at least 1.5 eV and MoOF3's by at least 1.5 eV. On a real face they may stay, or react in another way.", "one_of_its_routes": "MoOF4(g) → 1/5 Mo(s) + 4/5 MoF5(g) + O*", "steps": [{"step": "MoOF4(g) → MoOF4*", "values": "as above"}, {"step": "MoOF4* → MoF4* + O*", "times": "4/5", "values": "as above"}, {"step": "MoOF4* → MoOF3* + F*, with no saddle by assumption", "times": "1/5", "values": "as above"}, {"step": "MoOF3* → MoF3* + O*", "times": "1/5", "rev-vdW-DF2": [-0.43, 0.38, 8.9, 9.6, 10.1], "r²SCAN+rVV10": [-0.48, 0.34, 9.3, 9.9, 10.3], "optB88-vdW": [-0.42, 0.37, 9.0, 9.6, 10.1], "RPBE": [-0.37, 0.45, 8.1, 8.9, 9.5], "bonds_at_the_saddle": "Mo–O 2.86 Å", "log10_prefactor": 12.9}, {"step": "MoF3* → MoF2* + F*", "times": "1/5", "rev-vdW-DF2": [-0.44, 0.35, 9.0, 9.7, 10.1], "r²SCAN+rVV10": [-0.51, 0.34, 9.2, 9.8, 10.2], "optB88-vdW": [-0.47, 0.33, 9.2, 9.8, 10.3], "RPBE": [-0.25, 0.53, 7.1, 8.1, 8.8], "bonds_at_the_saddle": "Mo–F 2.26 Å", "log10_prefactor": 12.8}, {"step": "MoF2* → MoF* + F*", "times": "1/5", "rev-vdW-DF2": [0.3, 0.93, 4.0, 5.7, 6.9], "r²SCAN+rVV10": [0.25, 0.94, 3.9, 5.6, 6.8], "optB88-vdW": [0.3, 0.93, 4.0, 5.7, 7.0], "RPBE": [0.15, 0.79, 5.5, 6.9, 8.0], "bonds_at_the_saddle": "Mo–F 2.29 Å", "log10_prefactor": 13.9}, {"step": "MoF* → Mo* + F*", "times": "1/5", "values": "as above"}, {"step": "MoF4* + F* → MoF5*, with no saddle by assumption", "times": "4/5", "note": "Many starts of MoF5* fell apart as they relaxed on the learned potential PET-MAD, so the simulation lets it split and rejoin with no saddle, beside any path that has one. DFT didn't test that.", "reaction_energy_eV": {"rev-vdW-DF2": 0.63, "r²SCAN+rVV10": 0.6, "optB88-vdW": 0.64, "RPBE": 0.44}}, {"step": "MoF5* → MoF5(g)", "times": "4/5", "rev-vdW-DF2": [4.0, 4.0, -23.3, -16.0, -11.0], "r²SCAN+rVV10": [4.52, 4.52, -28.8, -20.6, -14.8], "optB88-vdW": [4.08, 4.08, -24.1, -16.7, -11.6], "RPBE": [2.62, 2.62, -8.6, -3.9, -0.6], "log10_prefactor": 19.2}, {"step": "Mo* → Mo(s)", "times": "1/5", "values": "as above"}]}, "by_thermodynamics": {"about": "Each reactant's most favourable overall reaction by itself or with the film, whatever its rate, among the calculated solids and this network's gases, by rev-vdW-DF2's free energy at 300 °C.", "MoOF4": "none", "CO": {"reaction": "5/2 Mo(s) + CO(g) → Mo2C(s) + 1/2 MoO2(s)", "electronic energy, and free energy at 200, 300 and 400 °C with each gas at 1 bar, in eV": {"rev-vdW-DF2": [-2.99, -2.08, -1.9, -1.72], "r²SCAN+rVV10": [-3.11, -2.2, -2.02, -1.84], "optB88-vdW": [-3.01, -2.11, -1.92, -1.74], "RPBE": [-2.06, -1.16, -0.97, -0.79]}, "agreement": "The functionals agree on the sign at 300 °C, where they differ by up to 1.05 eV, or 62% of its mean size."}}, "decomposition_in_the_gas": {"method": "Single points in Gaussian bases in our DFT code, on PBE0-D3(BJ) structures, for the single steps that a search with the learned potential OrbMol-v2 found likeliest. Saddles have transition-state theory's rates, and bonds that break without one a ceiling, from rejoining at every collision. The rates are for 10 Pa of the vapour in 100 Pa of N2, and are forward ones alone, so less is lost where the products rejoin. Surfaces, chains and routes of several steps aren't counted, and can be far faster. Against 5 measured rates of silanes' and aluminium alkyls' eliminations at high pressure, the rates were off by a mean factor of 18.1 in ωB97M-V, 19.8 in PBE0-D3(BJ) and 86.0 in r²SCAN-D4. As free-energy barriers, in ωB97M-V, 8 differences between them of over 0.2 eV (0.68 on average) were 29% off, and 100% had the right sign. So ωB97M-V missed our pass mark (tenfold, with differences under 50% off and 85% right in sign). No transition metal's rate was checked, nor the slowing at low pressure. These rates aren't in the simulation.", "MoOF4": {"fastest_at_400_°C": "MoOF4 → MoOF3 + F", "log10 of a ceiling on the calculated channels' forward rate per second at 200, 300 and 400 °C": {"ωB97M-V": [-27.2, -19.4, -14.2], "PBE0-D3(BJ)": [-27.4, -19.6, -14.3], "r²SCAN-D4": [-32.3, -23.6, -17.5], "ωB97M(2)": [-28.7, -20.7, -15.2], "CCSD(T)": [-27.8, -19.9, -14.6]}}, "CO": {"fastest_at_400_°C": "CO → C + O", "log10 of a ceiling on the calculated channels' forward rate per second at 200, 300 and 400 °C": {"ωB97M-V": [-111.6, -90.9, -76.4], "PBE0-D3(BJ)": [-109.4, -89.1, -74.9], "r²SCAN-D4": [-109.3, -89.1, -74.8], "ωB97M(2)": [-111.2, -90.6, -76.1], "CCSD(T)": [-109.4, -89.2, -74.9]}}}}, "simulated_growth": {"about": "Simulated every 25 °C. Growth is the metal's atoms a nm² in the last cycle, and counts from 0.15. It's unlimited, as in chemical vapour deposition, if it's over 30 or if a dose of the precursor by itself still deposits over a quarter as much after 200 to 1,900 s of it, on the shared steps, which lack any traps or routes that this cycle's add. That deposit may then still be changing, by tenfold or more. What one reactant deposits otherwise is named at about that share, and etching is a net loss of the metal. Such rates assume an endless supply of gas. Self-limited growth needn't be saturated, since the cycle may clear the residues that stop a reactant by itself. A window is where growth is self-limited, the metal's share of the deposit is within 9 at.% of the film's, the precursor doesn't go on depositing with its residues, and no foreign solid is named. One is named only if it's favoured at the end of every dose (in unlimited growth, of the precursor's), among the elements and the incomplete set of compounds, nearly all binary, that were calculated. The face also has to hold over one atom a nm² of each of its foreign elements, even if only in whole ligands, so a solid may be favoured within a window too. Of several, the one that gains most for each of its atoms is named, though another may be more stable. Where the cycles swing, and no solid passes that test in all of them, one that passes it in over half of them is named. All four functionals put every checked deposition from a halide, a carbonyl or RuO4 too far uphill, by about half of its enthalpy's mean size, so a lack of growth, or etching, may be false even where they agree.", "doubt": "Up to 400 °C the film is etched as MoF4 in only some functionals (400 °C in RPBE), so that may be their error. Near or below the simulated amounts of O*, DFT's layers rebuild the face or react, so their saturation is unsure, and a real face may go on reacting.", "rev-vdW-DF2": {"outcomes": {"50 to 225 °C": "no growth of Mo, with solid MoO2 favoured", "250 °C": "no growth of Mo", "275 to 450 °C": "no growth of Mo, with solid C favoured", "475 to 600 °C": "no growth of Mo", "625 to 650 °C": "no growth of Mo, with solid C favoured"}, "°C": [100, 150, 200, 250, 300, 350, 400], "Mo in a cycle": [0, 0, 0, 0, 0, 0, 0], "Mo from the precursor alone": [0, 0, 0, 0, 0, 0, 0], "where_the_layer_swings_from_cycle_to_cycle_so_that_the_last_ones'_mean_is_given": "550 °C", "at_400_°C_where_the_cycles_give_no_growth": {"left_on_each_nm2": {"F*": 6.5, "O*": 2.8, "C2*": 2.2, "C*": 0.5}}}, "r²SCAN+rVV10": {"outcomes": {"50 to 400 °C": "no growth of Mo, with solid MoF3 favoured", "425 to 450 °C": "no growth of Mo, with solid MoO2 favoured", "475 to 650 °C": "no growth of Mo"}, "°C": [100, 150, 200, 250, 300, 350, 400], "Mo in a cycle": [0, 0, 0, 0, 0, 0, 0], "Mo from the precursor alone": [0, 0, 0, 0, 0, 0, 0], "at_400_°C_where_the_cycles_give_no_growth": {"left_on_each_nm2": {"F*": 12, "O*": 2.3}}}, "optB88-vdW": {"outcomes": {"50 to 400 °C": "no growth of Mo, with solid MoO2 favoured", "425 to 575 °C": "no growth of Mo", "600 to 650 °C": "no growth of Mo, with solid C favoured"}, "°C": [100, 150, 200, 250, 300, 350, 400], "Mo in a cycle": [0, 0, 0, 0, 0, 0, 0], "Mo from the precursor alone": [0, 0, 0, 0, 0, 0, 0], "at_400_°C_where_the_cycles_give_no_growth": {"left_on_each_nm2": {"F*": 10, "O*": 3.4, "C2*": 0.32, "C*": 0.23}}}, "RPBE": {"outcomes": {"50 to 350 °C": "no growth of Mo", "375 °C": "no growth of Mo, with solid C favoured", "400 to 450 °C": "etching, with solid C favoured", "475 to 500 °C": "no growth of Mo, with solid C favoured", "525 to 575 °C": "etching, with solid C favoured", "600 °C": "etching, with solid Mo2C favoured", "625 to 650 °C": "etching"}, "°C": [100, 150, 200, 250, 300, 350, 400], "Mo in a cycle": [0, 0, 0, 0, 0, 0, -0.76], "Mo from the precursor alone": [0, 0, 0, 0, 0, 0, 0], "still_changing_in_the_last_cycle": "500 to 550 °C", "at_375_°C_where_the_cycles_give_no_growth": {"left_on_each_nm2": {"F*": 9.5, "C2*": 2.2, "C*": 0.28}}}, "rev-vdW-DF2, if every adsorbate crowds every other": {"50 to 225 °C": "no growth of Mo, with solid MoO2 favoured", "250 °C": "no growth of Mo", "275 to 450 °C": "no growth of Mo, with solid C favoured", "475 to 600 °C": "no growth of Mo", "625 to 650 °C": "no growth of Mo, with solid C favoured"}, "rev-vdW-DF2, if a metal atom can join or leave the film with one halogen, as at a kink": {"50 to 225 °C": "no growth of Mo, with solid MoO2 favoured", "250 °C": "no growth of Mo", "275 to 500 °C": "no growth of Mo, with solid C favoured", "525 to 575 °C": "etching, with solid C favoured", "600 to 650 °C": "no growth of Mo, with solid C favoured"}}, "one_simulated_cycle": {"about": "Cycle 100 of rev-vdW-DF2's simulation at 400 °C, on each nm². Only the largest amounts are given.", "doses": [{"dose": "MoOF4", "gases_given_off_less_taken_up": {"MoOF4(g)": -0.17, "MoF5(g)": 0.097, "MoOF3(g)": 0.066, "CO(g)": 0.037, "MoO2F2(g)": 0.0076}, "left_after_its_purge": {"F*": 6.5, "O*": 2.9, "C2*": 2.2, "C*": 0.49}}, {"dose": "CO", "gases_given_off_less_taken_up": {"CO(g)": -0.19, "CO2(g)": 0.13}, "left_after_its_purge": {"F*": 6.5, "O*": 2.8, "C2*": 2.2, "C*": 0.5}}], "atoms_still_piling_up_in_each_cycle": {"C": 0.026}}, "simulated_window_up_to_400_°C": {"rev-vdW-DF2": "none", "r²SCAN+rVV10": "none", "optB88-vdW": "none", "RPBE": "none", "agreement": "No functional has one.", "rev-vdW-DF2, if every adsorbate crowds every other": "none", "rev-vdW-DF2, if a metal atom can join or leave the film with one halogen, as at a kink": "none"}}